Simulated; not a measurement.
{"what": "the O 1s and Si 2p XPS lines at a defect", "defect": "interstitial H", "place": "5.2 Å into the amorphous SiO₂ from interface 2, strained Si₀.₇₅Ge₀.₂₅(110) under SiO₂", "stack": "SiO₂ on strained Si₀.₇₅Ge₀.₂₅(110)", "series": ["XPS lines: interstitial H in a stack of SiO₂ on strained Si₀.₇₅Ge₀.₂₅(110), by its depth at interface 2, strained Si₀.₇₅Ge₀.₂₅(110) under SiO₂"], "model": "The clean cell has 231 atoms and is 10.9 × 11.5 Å in the plane. It repeats 19 Å of Si₀.₇₅Ge₀.₂₅ and 12 Å of amorphous SiO₂, with no vacuum. In the plane the Si₀.₇₅Ge₀.₂₅ has r²SCAN's lattice constant of Si (a = 5.444 Å). The alloy has its share of Ge in each plane, at random, but its atoms that bond to the film's anions are all Si, and so are those that bear H. Its band edges are those of a 16-atom cell, which in r²SCAN lay within 0.06 eV (about 10% of the gap) of the mean of six random 64-atom ones. The film is one small, fully bonded network of about 2.3 g/cm³, which stands in for the glass. The channel's atoms with one, two and three bonds to O number 10, 1 and 0 at interface 1, and 10, 0 and 0 at interface 2. The cell has the bonds of a model of SiO₂ on Si(110). That is one of 48 networks that were annealed by switching bonds under a model of springs, with six H atoms on chosen sorts of site. The learned potential PET-MAD relaxed the lowest, and r²SCAN chose among eight for a low energy, a clean gap, a small field in the channel and a usual density. The cell was aged until 47 anneals and pushes with PET-MAD proposed nothing that r²SCAN put 0.01 eV lower. r²SCAN then relaxed its atoms and its period. A real interface has many local structures, and this is only one.", "method": "XPS binding energies by ΔSCF in VASP 6.6.1, with plane waves to 420 eV and PAW potentials, in the screened hybrid HSE06, the meta-GGA r²SCAN and the GGA PBEsol, each self-consistent. A binding energy is the total energy with one core electron taken from one atom, less the ground state's, with the atoms held. The valence electrons relax about the hole. The hole is spherical and has no spin, and the other core electrons are frozen, so there are no multiplets, spin–orbit splittings, satellites or widths. The structures were relaxed beforehand in our DFT code's HSE06. The runs have the one k-point (¼, ¼, ¼). The electron leaves the cell, and the hole's periodic images are removed by this study's own solution of Komsa and Pasquarello's model, with the layers' calculated optical permittivities. That leaves a lone hole at its nearest interface, with the thick layer on each side going on for ever, and with any layer of under 8.5 Å between them as it is. No layer has free carriers. The defect has the lowest form that a search found near its site, from starts that were built by rule or proposed by learned potentials. It's named as it was built, and its bonds show what it became. Only a few of the added and near atoms have a hole. Most near ones were picked for a bond to an added atom or for the largest change of their potential in our DFT code, so they aren't typical. Each charge has the spin that a search for lower electronic states found in our DFT code, and keeps it with the hole. Of the charges that stayed at the defect, those given are up to three that HSE06 has lowest as the Fermi level crosses the gap of Si₀.₇₅Ge₀.₂₅, with the one at its top, and the neutral one of a bare O vacancy. None under −4 was tried, and those over +4 only for some impurities and added protons. The defect's own images are removed by that model too, with static permittivities, and its cell is lined up with the clean stack at the far atoms. The PAW files are Ge_d_GW, H, O and Si_GW. VASP's warning from BRMIX comes once, as a charged cell's run starts from neutral atoms' densities, and is harmless there. Where mixing didn't settle, a run went on by direct minimisation, and any error from FEXCP is that first try's.", "known_errors": "Against measurements, this study's HSE06 values (r²SCAN's at metals) were off on average by 0.32 eV (28.4%) in 55 shifts of atoms at interfaces or defects (with the right sign in 50 of the 51 of 0.3 eV or more), 0.33 eV (12.1%) in 16 shifts between layers (with the right sign in 16 of the 16 of 0.3 eV or more) and 0.42 eV (42% of a typical shift of 1 eV) in 38 lines counted from another element's or from a metal's Fermi level. Our marks are 25% with nine right signs in ten for each of the first two groups, and 0.5 eV for the third. By those, the first misses. Without GeO₂'s values, whose miss led us to change Ge's PAW file, the first group was 0.29 eV (26.6%) off, and the first misses. 49 more measured values have no calculated one. A measured peak's assignment to a bonding is itself often inferred, and some were measured on another shell, as Ga's and Ge's 3d. Of the shifts in the first two groups, O's 12 were 0.50 eV (32.1%) off; Si's 36 were 0.20 eV (10.8%) off. As a test of the frozen core, HSE06's shifts between gas molecules were set against all-electron ΔSCF in PySCF: O 1s was, on average over 15 shifts, 0.02 eV (1%) off; Si 2p was, on average over 5 shifts, 0.26 eV (12%) too large. In r²SCAN, a cell of twice the area moved six shifts in three clean stacks by up to 0.04 eV (4% of a shift of 1 eV), and a 4 × 4 mesh of k-points by up to 0.01. A shift between two layers includes this model's interface dipole. Its error can only be judged from the band offsets, which have the functional's own error too. Over this study's defects the size checks average 0.02, 0.03 and 0.07 eV at charges 0, ±1 and ±2 (about 9, 3 and 6% of the initial-state changes), though far-reaching forms have none. At ±3 and ±4, where few have one, the correction for the defect's images averages 0.4 eV (25%). No higher charge has one, so those are the least sure. ", "notes": ["No value is given where a run didn't converge or gave no result. That is so in HSE06 for O128 in charge +1.", "No value is given where the hole pulls an empty level under the filled ones, and draws electrons into it, which sudden photoemission need not do. That is so in r²SCAN and PBEsol for O128 in charge +1.", "A hole and its periodic images can pull an empty level under the filled ones, and the lowest state then has electrons in that level, which sudden photoemission need not put there. Where that happened or was likely, or the run didn't settle, the value is instead that of the state which direct minimisation reaches from the ground state's orbitals, with no empty bands, of which VASP warns. That is so in r²SCAN and PBEsol for Si140 in charge +1."], "conventions": "A shift is positive where the binding energy is higher, and counts from a layer's mean line in the clean stack: O 1s from that of the amorphous SiO₂ and Si 2p from that of the Si₀.₇₅Ge₀.₂₅. A mean line is that of the layer's regular inner atoms, with their mean initial state and the mean screening of up to three of them. A shift's initial-state part is that of the core's Kohn–Sham level in the ground state, and its final-state part is the rest, which comes from how the hole is screened. Each binding energy is calculated as a difference from the same line in a gas, and put on an absolute scale by the measured O 1s at 539.9 eV in H₂O (as given in Huang, J. Chem. Theory Comput., 20, 7990, 2024) and Si 2p at 107.3 eV in SiH₄ (as given in Ozaki, arXiv:1607.05544, 2016). A shift uses no measured value. The valence edge of Si₀.₇₅Ge₀.₂₅ is its bulk's, at the layer's middle in the clean stack, in each functional's own bands, and a crystal's includes spin–orbit coupling. Its distance from this cell's last filled level is our DFT code's, with r²SCAN's for PBEsol. A measurement from the Fermi level is higher by that level's height over the edge. An IAO charge is an atom's charge in our DFT code's intrinsic atomic orbitals, in HSE06, without the hole. Atoms keep their numbers in the clean stack. A depth counts from the plane that divides two layers, which an interface's own atoms can lie on either side of. Both interfaces are strained Si₀.₇₅Ge₀.₂₅(110) under SiO₂. Added atoms follow the last. A change is an atom's binding energy with the defect, less its own in the clean stack. Places in Å count from the defect's centre, with z across the layers. A size check is what a cell of twice the area, relaxed again, would add to a line's initial-state part, going by the potential at that atom in our DFT code's HSE06. The values don't include it.", "mean_lines_of_the_clean_stack": [{"line": "Si 2p", "layer": "Si₀.₇₅Ge₀.₂₅", "inner_atoms": 54, "of_which_a_hole_counts_in_the_mean": 1, "shift_eV": "the zero", "Si 2p binding energy from the valence edge of Si₀.₇₅Ge₀.₂₅, eV": {"HSE06": 99.41, "r²SCAN": 99.53, "PBEsol": 99.83}, "standard_deviation_of_their_initial_state_shifts_in_PBEsol_eV": 0.06, "slope_of_the_layer's_initial_state_shifts_along_z_in_PBEsol_eV_per_nm": 0.01, "part of the line that is screening by the other layers, in the continuum model, eV": 0.02}, {"line": "Si 2p", "layer": "amorphous SiO₂", "inner_atoms": 17, "of_which_a_hole_counts_in_the_mean": 3, "shift_eV": {"HSE06": 3.91, "r²SCAN": 4.02, "PBEsol": 3.64}, "Si 2p binding energy from the valence edge of Si₀.₇₅Ge₀.₂₅, eV": {"HSE06": 103.31, "r²SCAN": 103.55, "PBEsol": 103.47}, "standard_deviation_of_their_initial_state_shifts_in_PBEsol_eV": 0.13, "slope_of_the_layer's_initial_state_shifts_along_z_in_PBEsol_eV_per_nm": 0.03, "part of the line that is screening by the other layers, in the continuum model, eV": -0.26}, {"line": "O 1s", "layer": "amorphous SiO₂", "inner_atoms": 34, "of_which_a_hole_counts_in_the_mean": 3, "shift_eV": "the zero", "O 1s binding energy from the valence edge of Si₀.₇₅Ge₀.₂₅, eV": {"HSE06": 532.33, "r²SCAN": 532.63, "PBEsol": 532.78}, "standard_deviation_of_their_initial_state_shifts_in_PBEsol_eV": 0.12, "slope_of_the_layer's_initial_state_shifts_along_z_in_PBEsol_eV_per_nm": 0.03, "part of the line that is screening by the other layers, in the continuum model, eV": -0.22}], "the_same_atoms_in_the_clean_stack": [{"atom": "O128", "place": "5.7 Å into the amorphous SiO₂ from interface 1", "bonds_angstrom": {"H129": 0.956, "Si140": 1.614}, "bond_angles_degrees": [123], "iao_charge": -0.85, "O 1s shift, eV": {"HSE06": 0.31, "r²SCAN": 0.31, "PBEsol": 0.25}, "parts_of_PBEsol's_shift_eV": {"initial_state": -0.26, "final_state": 0.51}}, {"atom": "Si140", "place": "5.8 Å into the amorphous SiO₂ from interface 1", "bonds_angstrom": {"O128": 1.614, "O160": 1.618, "O167": 1.62, "O215": 1.624}, "iao_charge": 1.83, "Si 2p shift, eV": {"HSE06": 3.73, "r²SCAN": 3.84, "PBEsol": 3.47}, "parts_of_PBEsol's_shift_eV": {"initial_state": 0.99, "final_state": 2.48}}], "with_the_defect": [{"charge": "+1", "net_spin_moment_mu_B": 0, "Fermi levels at which our DFT code's HSE06 has it lowest of the charges that stayed at the defect, in eV over the valence edge of Si₀.₇₅Ge₀.₂₅ where that layer comes nearest, in a gap of 0.9 eV": [0.0, 0.9], "place": "4.9 Å into the amorphous SiO₂ from interface 2", "new_bonds_angstrom": {"O128–H232": 1.03}, "atoms_with_a_hole": [{"atom": "O128", "which": "bonded to the added H", "place": "5.8 Å into the amorphous SiO₂ from interface 2", "bonds_angstrom": {"H129": 0.967, "H232": 1.029, "Si140": 1.757}, "bond_angles_degrees": [113, 113, 125], "iao_charge": -0.67, "size_check_eV": 0.05}, {"atom": "Si140", "which": "2.4 Å from the defect's centre", "place": "6.0 Å into the amorphous SiO₂ from interface 1", "bonds_angstrom": {"O167": 1.581, "O160": 1.587, "O215": 1.594, "O128": 1.757}, "iao_charge": 1.86, "Si 2p shift, eV": {"HSE06": 5.73, "r²SCAN": 5.83, "PBEsol": 5.37}, "parts_of_PBEsol's_shift_eV": {"initial_state": 2.94, "final_state": 2.43}, "change_eV": {"HSE06": 2.0, "r²SCAN": 1.99, "PBEsol": 1.9}, "parts_of_PBEsol's_change_eV": {"initial_state": 1.95, "final_state": -0.05}, "size_check_eV": 0.03}], "near_atoms_angstrom": {"H232": [0.0, 0.0, 0.0], "O128": [0.11, 0.48, -0.9], "O187": [0.08, -0.88, 1.28], "H129": [-0.53, 0.18, -1.56], "Si140": [1.77, 0.94, -1.23], "O215": [2.28, 0.76, 0.27], "Si134": [-0.07, -2.38, 0.6], "Si146": [-0.44, -0.15, 2.67], "O225": [-1.46, -2.34, -0.21], "O178": [1.13, -2.55, -0.46], "O192": [0.35, 1.26, 2.72], "O199": [-2.01, 0.12, 2.4], "O160": [2.37, -0.08, -2.28], "O167": [1.74, 2.4, -1.84], "Si147": [3.34, -0.21, 1.07], "O203": [3.46, -1.59, 0.26], "O181": [0.03, -3.42, 1.8]}, "PBEsol's initial-state changes of the near atoms' lines, with no hole, eV": {"O128 1s": 4.15, "O187 1s": 1.58, "Si140 2p": 1.95, "O215 1s": 1.41, "Si134 2p": 0.92, "Si146 2p": 0.9, "O225 1s": 0.7, "O178 1s": 0.82, "O192 1s": 0.67, "O199 1s": 0.65, "O160 1s": 1.4, "O167 1s": 1.43, "Si147 2p": 0.73, "O203 1s": 0.69, "O181 1s": 0.79}}], "median minutes for one hole on 32 CPUs, with each functional starting from the last one's orbitals": {"PBEsol": 3.8, "r²SCAN": 4.7, "HSE06": 23.1}, "run_times": ["single points of the ground state in VASP, in PBEsol, then r²SCAN, then HSE06, 2 runs (231 to 232 atoms): 2,409 to 2,427 s each on 32 vCPUs (AMD EPYC, Intel Xeon).", "single points with a core hole in VASP, in PBEsol, then r²SCAN, then HSE06, 11 runs (231 to 232 atoms): 1,481 to 6,866 s each on 32 vCPUs (AMD EPYC, Intel Xeon).", "single points with a core hole and no empty bands in VASP, from PBEsol's ground state, in PBEsol, then r²SCAN (232 atoms): 598 s on 32 vCPUs (Intel Xeon)."]}